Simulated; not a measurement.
{"formula": "Sr5Al2Sb6", "space_group": "Pnma", "property": "refractive index and optical absorption", "method": {"name": "r²SCAN+rVV10 by independent particles, moved to HSE06's gap, without excitons, local fields, phonons or spin–orbit coupling", "program": "dft", "known_error": "In our tests on 54 crystals with direct gaps over 1.2 eV, it missed the refractive index measured below the gap by 3% on average, while Abbe numbers were about a quarter too high, and absorption near the edge was often only half the measured."}, "notes": ["Local fields, which are strong in a molecule or a molecular ion, would lower the index most along its bonds, and can halve the birefringence. If p, d or f levels of Sb form a band edge, spin–orbit coupling mixes them, which can brighten a weak or forbidden transition, though not one that parity forbids, and can shrink the spread between polarisations.", "The onsets share the error of HSE06's gap. In our tests on 150 semiconductors to which it gave 1 to 4 eV, HSE06 missed the measured gap by 0.3 eV on average, and was up to about 1 eV too narrow in ionic ones.", "The remaining notes are on the crystal's structure and ground state.", "Without spin–orbit coupling, a narrow gap in r²SCAN+rVV10 of a compound of Sb, Te, Hg or Tl can be too wide as well as too narrow."], "caution": "Some of these results are doubtful; see the notes after them.", "values": {"refractive_index_at_long_wavelengths": 3.27, "electronic_permittivity": 10.7, "refractive_index_at_589_nm": 4.18, "refractive_index_at_589_nm_by_polarisation": {"along a": 4.12, "along b": 3.84, "along c": 4.6}, "birefringence_at_long_wavelengths": 0.495, "birefringence_at_589_nm": 0.763, "abbe_number": null, "onset_of_direct_absorption_at_1_per_μm_eV": 1.58, "onset_above_band_gap_eV": 0.29, "onset_of_direct_absorption_at_10_per_μm_eV": 1.91, "direct_absorption_at_589_nm_per_μm": 17, "efficiency_of_an_ideal_solar_cell_0.5_μm_thick_by_direct_absorption_percent": 24.2}, "structure": {"cell": {"a": 12.142, "b": 10.366, "c": 13.404}, "sites": [["Sr", "4c", 0.1618, 0.25, 0.1862], ["Sr", "8d", 0.0804, 0.0257, 0.763], ["Sr", "8d", 0.1688, 0.0212, 0.4648], ["Al", "4c", 0.3114, 0.25, 0.799], ["Al", "4c", 0.4216, 0.25, 0.5665], ["Sb", "4c", 0.1491, 0.25, 0.9359], ["Sb", "4c", 0.3549, 0.25, 0.3779], ["Sb", "4c", 0.4542, 0.25, 0.1213], ["Sb", "4c", 0.5018, 0.25, 0.9095], ["Sb", "8d", 0.1731, 0.5557, 0.1703]], "relaxed_in": "r²SCAN+rVV10", "starting_structure": "a calculated one from the Materials Project"}, "ground_state": {"method": "r²SCAN+rVV10", "program": "dft", "energy_above_hull_meV_per_atom": 0, "magnetic_order": "none"}, "notes_on_the_results": {"notes": ["Every transition is moved up by 0.20 eV, which makes the least direct gap 1.30 eV, as in HSE06. That is also its band gap, to within 0.02 eV.", "The transition across r²SCAN+rVV10's least direct gap, at Γ, is forbidden or nearly so: its Kane energy 2|p|²/m is under 0.01 eV. The first transition at that point whose mean Kane energy is 1 eV or more lies 0.90 eV higher.", "Some polarisation reaches 1 per μm at 1.52 eV, and at 1.71 eV all of them do, a spread of 0.18 eV. By axis, it is first reached at 1.71 eV along a, 1.52 eV along b and 1.65 eV along c.", "Up to 8 eV, the mean ε₂, smoothed by 0.1 eV, has a peak of 16 at 3.5 eV.", "Light of 589 nm lies above the direct gap, so the index there is the real part of a complex one, which we haven't tested and which can change fast with the wavelength. The mean index doesn't rise from 656 nm to 486, where it is 4.34 and 4.09, so it has no Abbe number.", "Sunlight (AM1.5G) offers 36.3 mA/cm² above the band gap of 1.28 eV, of which a film 500 nm thick on a mirror, with no reflection at its front, absorbs 26.9. With only the radiative loss of a perfect absorber with that gap, a film's efficiency would be 24.2%.", "Spin–orbit coupling, which is left out, narrows the least direct gap by 0.08 eV, and may move the onsets by as much."]}, "run_times": {"this_property": ["HSE06 single point with band energies (52 atoms, 4 k-points, bands at 2 k-points): 77 s on 32 vCPUs (AMD EPYC).", "r²SCAN+rVV10 single point with independent-particle optics (52 atoms, 3×3×3 k-mesh, 681 bands, k·p interpolation between the k-points): 3.3 min on 16 vCPUs (AMD EPYC).", "r²SCAN+rVV10 single point with independent-particle optics (52 atoms, 3×3×3 k-mesh, 1 k-point for the optics, 183 empty bands): 1.9 min on 16 vCPUs (AMD EPYC).", "Together these used 2.1 vCPU-hours."]}}